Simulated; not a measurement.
{"formula": "C4H4MnN8O2", "space_group": "P2_1/c", "property": "effective masses", "method": {"name": "r²SCAN+rVV10 without spin–orbit coupling or phonons, as the bare bands' conductivity masses, averaged over each edge's carriers at 300 K", "program": "The DFT code and BoltzTraP2 26.3.1", "known_error": "We have no test on magnets or on bands as narrow as its electrons' and holes', whose masses depend strongly on the functional, and whose real carriers often hop as small polarons."}, "notes": ["A carrier's mass is the harmonic mean over directions.", "The distance to the next band is the least at one k-point, among the states within 0.1 eV of the edge.", "The moments are held in their order, which a real crystal may have lost at 300 K. Another order, even of nearly the same energy, can halve or double a heavy mass.", "Values are capped at 50 mₑ. A heavier mass is only rough, and the interpolation's noise can make it far too light.", "The remaining notes are on the crystal's structure and ground state.", "r²SCAN makes azides too stable beside N₂. So an azide can seem stable though the real one would release energy by giving off N₂.", "Without a U, the gap in r²SCAN+rVV10 of a compound with moments on an open d shell can be several times too narrow.", "r²SCAN+rVV10 can choose the wrong magnetic order, or give one to a crystal that really has none."], "caution": "Some of these results are doubtful; see the notes after them.", "structure": {"cell": {"a": 6.268, "b": 9.947, "c": 6.425, "beta": 99.32}, "sites": [["Mn", "2a", 0, 0, 0], ["C", "4e", 0.372, 0.1101, 0.495], ["C", "4e", 0.4761, 0.0618, 0.6832], ["O", "4e", 0.2935, 0.0936, 0.1333], ["N", "4e", 0.0165, 0.6409, 0.7519], ["N", "4e", 0.097, 0.7463, 0.7926], ["N", "4e", 0.1748, 0.6482, 0.3376], ["N", "4e", 0.3961, 0.0484, 0.3125], ["H", "4e", 0.2685, 0.1973, 0.4837], ["H", "4e", 0.4606, 0.1047, 0.8346]], "relaxed_in": "r²SCAN+rVV10", "starting_structure": "a measured one from the Crystallography Open Database"}, "values": {"electron_mass_mₑ": 3.3, "electron_masses_by_direction_mₑ": {"at 2° from [101]": 1.7, "along b": 3.3, "at 3° from [10−1]": 31}, "electron_density_of_states_mass_mₑ": 6.6, "effective_density_of_conduction_states_at_300_K_per_cm3": 4.3e+20, "distance_to_the_next_conduction_band_of_its_spin_eV": 0.0, "hole_mass_mₑ": 3.1, "hole_masses_by_direction_mₑ": {"along c": 1.6, "along b": 3.1, "normal to the bc plane": "over 50"}, "hole_density_of_states_mass_mₑ": 5.0, "effective_density_of_valence_states_at_300_K_per_cm3": 2.8e+20, "distance_to_the_next_valence_band_of_its_spin_eV": 0.0}, "ground_state": {"method": "r²SCAN+rVV10", "program": "dft", "energy_above_hull_meV_per_atom": 520, "magnetic_order": "antiferromagnetic"}, "notes_on_the_results": {"notes": ["Holes: 1.59 mₑ along c, 3.07 along b and 150 normal to the bc plane, with a harmonic mean of 3.13. Their density-of-states mass, with all bands and valleys, is 5.04 mₑ. Two bands of one spin meet at the edge.", "The gap of these bands, 1.10 eV, is well under HSE06's, 2.04, so their edges may be other states than the real ones, or have other shapes.", "The magnetic cell is twice as large as the crystal's primitive cell. That folds the bands, so the next band can be the same one, brought from another wavevector."]}, "run_times": {"this_property": ["r²SCAN+rVV10 single point with band energies, 6 runs (76 atoms, 60 k-points, spin-polarised): from 47 s (bands at 2 k-points) to 4.0 min (bands at 320 k-points) on 16 vCPUs (AMD EPYC), summing to 17 min.", "BoltzTraP2, band interpolation and Boltzmann transport (76 atoms, 16 bands, 470 irreducible k-points): 7 s on 4 vCPUs (AMD EPYC).", "Together these used 4.5 vCPU-hours."]}}